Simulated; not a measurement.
{"formula": "YPd2Sb", "space_group": "Fm-3m", "property": "Seebeck coefficient against doping and temperature", "of": {"carriers": "electrons"}, "method": {"name": "Boltzmann equation at a constant relaxation time, on HSE06's bands with spin–orbit coupling, as our own script fitted them to its levels and r²SCAN's", "program": "The DFT code and BoltzTraP2 26.3.1", "known_error": "In our tests on five undoped semimetals at 300 K, it had the wrong sign in two, and missed the measured coefficients by 8 to 79 μV/K, while it gave another, Fe₂VAl, a false gap of about 1 eV. In later tests with the DFT code on ScAs and WSi₂, whose bands overlap by over 1 eV, it had the right signs, and missed their small coefficients by up to 7 μV/K. Our only test on a doped crystal whose bands overlap by over 0.1 eV in r²SCAN was Cu₃SbSe₄, which is really a semiconductor, and there it missed measured coefficients by up to 370 μV/K."}, "notes": ["Each mass is that of one parabolic band with as many electrons and the same conductivity or Seebeck coefficient. Those are of the electrons alone, and count the undoped crystal's own among them.", "While one sign of carrier conducts, the coefficient depends on how the relaxation time changes with energy, and not on its length. The second set of values has scattering in proportion to the density of states, which in doped crystals missed measurements by more, nearly always falling short, and sometimes had the wrong sign. Among undoped semimetals it had the measured sign in CoSi, NbP, NbAs, TaAs and ScAs, but on r²SCAN's bands not in Fe₂VAl.", "Doping only moves the Fermi level in the static crystal's bands, which is crude at 10²¹ per cm³. Phonon drag and polarons are left out, and whether the crystal can be so doped or so heated isn't calculated."], "caution": "Some of these results are doubtful; see the notes after them.", "values": {"net_doping_per_cm3": [1e+18, 1e+19, 1e+20, 1e+21], "seebeck_coefficient_microvolt_per_K": {"300 K": [-7, -7, -7, -7], "600 K": [-13, -13, -13, -14], "900 K": [-15, -15, -16, -20]}, "seebeck_coefficient_with_scattering_by_density_of_states_microvolt_per_K": {"300 K": [-11, -12, -12, -11], "600 K": [-2, -3, -5, -16], "900 K": [3, 3, 1, -14]}, "conductivity_over_relaxation_time_1e18_per_ohm_m_s": {"300 K": [190, 190, 190, 210], "600 K": [190, 190, 190, 210], "900 K": [190, 190, 200, 210]}, "undoped_seebeck_coefficient_microvolt_per_K": {"300 K": -7, "600 K": -13, "900 K": -15}, "undoped_seebeck_coefficient_with_scattering_by_density_of_states_microvolt_per_K": {"300 K": -11, "600 K": -2, "900 K": 3}, "undoped_conductivity_over_relaxation_time_1e18_per_ohm_m_s": {"300 K": 190, "600 K": 190, "900 K": 190}, "undoped_carriers_of_each_sign_per_cm3": {"300 K": 7.7e+20, "600 K": 8.2e+20, "900 K": 9e+20}, "fermi_level_above_the_conduction_band_bottom_eV": {"300 K": [0.15, 0.15, 0.16, 0.24], "600 K": [0.15, 0.15, 0.16, 0.24], "900 K": [0.14, 0.15, 0.15, 0.24]}, "conductivity_mass_in_electron_masses": {"300 K": [0.34, 0.34, 0.34, 0.34], "600 K": [0.34, 0.34, 0.34, 0.35], "900 K": [0.35, 0.35, 0.35, 0.36]}, "seebeck_mass_in_electron_masses": {"300 K": [1.9, 1.9, 1.8, 1.5], "600 K": [1.7, 1.7, 1.7, 1.4], "900 K": [1.6, 1.6, 1.5, 1.4]}, "highest_power_factor_over_relaxation_time_1e10_W_per_m_K2_s": {"300 K": 1.2, "600 K": 4.3, "900 K": 8.1}, "doping_at_that_power_factor_per_cm3": {"300 K": 1e+21, "600 K": 1e+21, "900 K": 1e+21}, "seebeck_coefficient_at_that_power_factor_microvolt_per_K": {"300 K": -7, "600 K": -14, "900 K": -20}, "overlap_of_these_bands_eV": 0.71}, "structure": {"cell": {"a": 6.773}, "sites": [["Y", "4a", 0, 0, 0], ["Pd", "8c", 0.25, 0.25, 0.25], ["Sb", "4b", 0.5, 0.5, 0.5]], "relaxed_in": "r²SCAN", "starting_structure": "a calculated one from the Materials Cloud three-dimensional crystals database, as copied in the data set Massive Atomic Diversity"}, "ground_state": {"method": "r²SCAN", "program": "dft", "energy_above_hull_meV_per_atom": 120, "magnetic_order": "none"}, "notes_on_the_results": {"notes": ["The bands are r²SCAN's, corrected by a fit to HSE06's own levels at 76 k-points. Near the edges the fit misses a point that is left out of it by about 15 meV, on average.", "The bands have an overlap of 0.71 eV, against an overlap of 0.76 eV in r²SCAN with spin–orbit coupling. A narrow gap or an overlap can change much with the method, and these results with it.", "Within 0.3 eV of their bottom, the conduction bands have minima at X (3 valleys). Valleys with a barrier of under 15 meV between them count as one.", "BoltzTraP2 interpolated the bands from 612 k-points that symmetry leaves distinct, and misses further points in and around the overlap by about 3 meV.", "If the real crystal has a gap, even HSE06 may leave it too narrow or closed, since the structure was relaxed without one, which can move the bonds that set it.", "The undoped crystal's own electrons and holes change the coefficient by 10 μV/K or more up to 10²¹ per cm³ at 300 K, up to 10²¹ at 600 K and up to 10²¹ at 900 K, and the second set's often at heavier doping and lower temperature too. Those values hang on the overlap, and on giving electrons and holes the same relaxation time.", "The undoped values hang on the overlap, and the coefficient above all on the assumption that electrons and holes have the same relaxation time. At 900 K the two sets disagree even in its sign, so the bands alone don't settle it.", "The highest power factor is sought among the dopings of 10¹⁷ to 10²¹ per cm³ that give the coefficient the carriers' own sign, and leave the Fermi level within 0.5 eV of the overlap. At 300, 600 and 900 K it is still rising at one of those limits. At 300, 600 and 900 K its coefficient is under 100 μV/K in size, so the carriers' own conduction of heat would leave a poor thermoelectric."]}, "run_times": {"this_property": ["r²SCAN+SOC single point with band energies, 4 runs (4 atoms, 9×9×9 k-mesh): from 13 s (bands at 8 k-points) to 24 s (bands at 54 k-points) on 4 vCPUs (AMD EPYC), summing to 80 s.", "r²SCAN+SOC single point with band energies, 5 runs (4 atoms, 9×9×9 k-mesh): from 9 s to 16 s (both of those: bands at 123 k-points) on 16 vCPUs (AMD EPYC), summing to 60 s.", "Gaussian-process model of a hybrid's correction to the bands, 4 runs: 2 s each on 4 vCPUs (Intel Xeon), summing to 8 s.", "HSE06+SOC single point with band energies, 3 runs (4 atoms, 4×4×4 k-mesh, light settings): from 26 s (bands at 20 k-points) to 33 s (bands at 28 k-points) on 16 vCPUs (AMD EPYC), summing to 86 s.", "BoltzTraP2, band interpolation and Boltzmann transport (4 atoms, 7 bands, 612 irreducible k-points): 23 s on 4 vCPUs (Intel Xeon).", "BoltzTraP2, band interpolation and search for valleys (4 atoms, 7 bands, 612 irreducible k-points): 21 s on 4 vCPUs (Intel Xeon).", "Together these used 48 vCPU-minutes."]}}